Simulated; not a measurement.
{"formula": "LaPdAl3", "space_group": "I4mm", "property": "vacancy", "of": {"defect": "Pd vacancy", "charge": 0}, "method": {"name": "r²SCAN supercell, relaxed in a fixed cell", "program": "dft", "known_error": "In 25 pure metals the vacancy's energy was 0.3 eV from the measured one on average and up to 1.1 eV off; no alloy or metallic compound was checked, and of magnetic compounds only two oxides, whose O vacancies were 0.3 and 0.9 eV too high."}, "notes": ["It is in a supercell of 50 atoms that repeats every 9.7 Å.", "In the compound the chemical potential of Pd is at most its element's, and wherever it is lower, the vacancy costs less by as much."], "values": {"formation_energy_with_its_atom_put_in_its_element_eV": 2.77, "the_same_with_no_atom_moved_eV": 2.89, "element_as": "fcc Pd (space group Fm-3m, ferromagnetic in r²SCAN, unlike the real metal; the moments lower that metal by about 10 meV per Pd atom)", "change_of_net_moment_muB": 0.0}, "structure": {"cell": {"a": 4.352, "c": 10.799}, "sites": [["La", "2a", 0, 0, 0], ["Pd", "2a", 0, 0, 0.3594], ["Al", "2a", 0, 0, 0.5904], ["Al", "4b", 0, 0.5, 0.244]], "relaxed_in": "r²SCAN", "starting_structure": "a calculated one from the Alexandria database"}, "ground_state": {"method": "r²SCAN", "program": "dft", "energy_above_hull_meV_per_atom": 0, "magnetic_order": "none"}, "notes_on_the_results": {"notes": ["Relaxing moves the nearest atoms: 5 Al by between 0.11 Å inwards and 0.04 Å outwards.", "A learned potential (PET-OMat) gave DFT its first guess. It also pushed the atoms around this vacancy to look for other minima, and the lowest that it reached in that way led DFT to a higher form. Also relaxed: the same site from a pushed guess, 0.13 eV higher (its largest move is Al's 2.12 Å and its shortest new contact is Al–Al at 2.70 Å)."]}, "run_times": {"this_property": ["The learned potential PET-OMat, relaxations of a supercell with a vacancy (49 atoms, 1 defect position): 22 s on 16 vCPUs (Intel Xeon).", "r²SCAN relaxation in a fixed cell, 3 runs (18 k-points): from 36 s (50 atoms, 4 steps) to 58 s (49 atoms, 5 steps) on 16 vCPUs, summing to 2.4 min.", "r²SCAN single point, 8 runs: from 27 s (49 atoms, 18 k-points) to 5.0 min (49 atoms, 144 k-points) on 16 vCPUs (Intel Xeon), summing to 15 min.", "r²SCAN single point (5 atoms, 180 k-points): 16 s on 4 vCPUs (Intel Xeon).", "Together these used 4.7 vCPU-hours.", "Its runs, timed or not, include those on the perfect crystal, but not any shared ones behind its element's energy."]}}